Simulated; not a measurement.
{"step": "SiH(CH3)3* → Si(CH3)3* + H*", "covered_by": "CH3*, 6 in the cell, or 5.9 a nm²", "face": "Ru(0001)", "about": "Part of a network of reactions for the thermal atomic layer deposition of Ru on itself. The slab was cut from the crystal at rev-vdW-DF2's lattice (a = 2.711, c = 4.276 Å), and is 6.4 Å thick, with its lowest 50% of atoms held. In rev-vdW-DF2's tests of this slab with Cl, CO and an adatom, a finer k-mesh than the energies' moved an energy of adsorption by up to 0.01 eV (0.5%), a wider cell (where the site was the same) by 0.01 eV (0.6%), and more held layers by 0.07 eV (3.3%), where the percentages are of those energies' mean size.", "method": "Plane-wave PAW DFT in our DFT code. rev-vdW-DF2 made the structures and vibrations, from starts that learned potentials proposed, and r²SCAN+rVV10, optB88-vdW and RPBE are single points on those structures. optB88-vdW is close kin to rev-vdW-DF2, so their agreement shows little. RPBE has no dispersion, so it binds large fragments too weakly, to the slab and to each other. A star marks what is adsorbed. Energies are electronic, with no zero-point energy unless they say so. PET-MAD ran with D3 dispersion. The slab is Ru64, with its lowest 32 atoms held, in a cell of 1.02 nm² by 25 Å, with a dipole correction. Its k-mesh is 2×2 shifted for structures and 3×3 shifted for energies, which are extrapolated from a Gaussian smearing of 0.2 eV. Each energy had a search for lower electronic states. rev-vdW-DF2's also tested for a magnet, and the other methods have spin only where it found one. In a bond or a structure the slab's atoms are marked (s) and the layer's (l), and z is from the slab's highest atom under the layer alone. Atoms count as bonded within 1.22 times the sum of their covalent radii plus 0.1 Å, and hollows of different stacking aren't told apart. Wavenumbers are with the slab held still, so by the reduced mass the stretch of a bond to one of its atoms is too low, by up to about half where that atom is much the lighter. The layer is held still too, so the stretch of a heavy atom's bond to one of its light atoms can be several times too low. The layer's copies are spectators, and whatever the equation names is added to them. Every structure has that same count, which stay whole on the slab but are arranged anew, and its energy is taken against the layer alone, as its own search arranged it, which needn't be the lowest way. What is added can squeeze the spectators into the rest of a small cell, which can cost more than on a wide face at this coverage. Only a metal atom that is added, bare or in a complex, may bond to spectators, and not if one of its ligands is their like. Any other bond to one counts as another species, and so as another step. Whether such a layer would form, or last at a process's temperature, isn't tested here. Each reactant and product is at its lowest found, in a cell of its own with the whole layer. But SiH(CH3)3* was sought by landing the free molecule, so a lower form may lie behind a barrier. A path may pass through such a form, and the values still count from the given one.", "the_layer_alone_in_rev-vdW-DF2": {"copies_by_their_bonds": {"C to 3 Ru": 4, "C to 2 Ru": 2}}, "search": "The learned potential PET-MAD began 18 scans and 40 guesses with the bonds half made, tried tops in 64 further arrangements of the spectators, and refined the lowest. DFT tried 3 of its lowest paths, and a lower one may exist. Moves between sites, of the spectators too, are taken to be faster than the step.", "known_errors": ["Against 15 barriers of small molecules on Ru, Rh, Ir and NiAl, derived from measurements (three are those of functionals that match molecular beams, one of them RPBE), the mean absolute error was 0.41 eV (46% of the mean size) in rev-vdW-DF2, 0.50 (55%) in r²SCAN+rVV10, 0.35 (39%) in optB88-vdW and 0.16 (18%) in RPBE. On average rev-vdW-DF2 put the 7 from the gas 0.56 eV (77%) too low, the 5 splittings on the surface 0.29 eV (31%) too low and the 3 recombinations 0.28 eV (22%) too high. In rev-vdW-DF2, 29 differences between them of over 0.2 eV (0.87 on average) were 58% off, and 86% had the right sign. So rev-vdW-DF2 missed our pass mark (0.2 eV and 25%, with differences under 50% off and 85% right in sign). RPBE met it. Trends between faces are barely tested. No measured case had a halogen, a precursor or a large ligand, or was on Mo or a silicide.", "That check is of clean faces. Among spectators only two values were checked, water's binding among O on Ru and CO's barrier to burning among O on Rh (with 0.44 of a layer, against the measured 0.5), and the mean absolute error was 0.18 eV (20% of the mean size) in rev-vdW-DF2, 0.33 (37%) in r²SCAN+rVV10, 0.18 (21%) in optB88-vdW and 0.27 (30%) in RPBE. These are too few for a pass.", "A lower arrangement may exist. A fragment that is no step's reactant has seldom had such a start.", "Of 161 random states and tops on covered faces, a search twice as long from another seed found one lower by over 0.1 eV for 29 (18%), by 1.12 eV at most, and only a higher one for 25. It found one for 1 of the 2 that had none.", "In 14 random cases with no spin in the narrower cells, VASP's r²SCAN+rVV10 gave the saddles' heights over their two ends within 0.008 eV of this program's on average (1.0% of their mean size), and 0.04 eV at worst."], "outcome": "The top is a saddle that was converged on DFT's forces, with a negative curvature along its mode. DFT relaxations from its two sides gave the structures before and after it. Those could stop at 0.05 eV/Å, so either may be a shelf and no true minimum.", "top_above_the_reactants_eV": {"covered": {"rev-vdW-DF2": 0.25, "r²SCAN+rVV10": 0.15, "optB88-vdW": 0.34, "RPBE": 0.77, "range": "0.62 eV, 164% of their mean size (0.19 eV without RPBE)"}}, "top_above_the_free_molecule_eV": {"covered": {"rev-vdW-DF2": -0.26, "r²SCAN+rVV10": -0.39, "optB88-vdW": -0.41, "RPBE": 1.16, "range": "1.57 eV, 283% of their mean size (0.15 eV without RPBE)", "signs": "differ, but only by RPBE's"}, "clean": {"rev-vdW-DF2": -0.29, "r²SCAN+rVV10": -0.41, "optB88-vdW": -0.38, "RPBE": 0.35}}, "rise_of_the_top_from_the_clean_face_eV": {"rev-vdW-DF2": 0.03, "r²SCAN+rVV10": 0.02, "optB88-vdW": -0.03, "RPBE": 0.81, "range": "0.84 eV, 378% of their mean size (0.06 eV without RPBE)", "signs": "too near zero to tell"}, "rates": {"about": "By transition-state theory, at kT/h over the highest in free energy of the top and the two sides, with no tunnelling, diffusion or count of equivalent paths. Where two fragments meet, a constant is per site, and is to be multiplied by both coverages. The adsorbate's atoms vibrate harmonically on a rigid slab, with imaginary modes and those under 50 cm⁻¹ raised to that, which understates the entropy of what is loosely bound. They leave out the layer's own vibrations and the entropy of its arrangements. The products apart have no energy here, so no rise to them is counted.", "°C": [200, 300, 400], "forward": {"rev-vdW-DF2_zero_point_change_to_the_top_eV": 0.01, "rev-vdW-DF2_prefactor_over_the_top_at_300_°C_per_s": "2.5e+11", "log10_rate_constant_per_s": {"rev-vdW-DF2": [8.7, 9.2, 9.5], "r²SCAN+rVV10": [9.8, 10.0, 10.2], "optB88-vdW": [7.8, 8.4, 8.8], "RPBE": [3.2, 4.6, 5.6], "range": [6.6, 5.4, 4.6], "range_without_RPBE": [2.0, 1.6, 1.4]}}, "from_the_gas": {"about": "Of an ideal gas that is trapped at every collision, and then either leaves or takes this step, on 15 sites a nm². It assumes a free way to where the path begins, which may be a ready hole in the layer, so the real chance may be orders of magnitude lower.", "collisions_per_site_and_s_at_10_Pa": [9400.0, 8500.0, 7900.0], "log10_chance_per_collision_if_the_way_in_is_free": {"rev-vdW-DF2": [-2.5, -2.8, -3.0], "r²SCAN+rVV10": [-1.2, -1.7, -2.1], "optB88-vdW": [-0.9, -1.5, -1.9], "RPBE": [-17.7, -15.4, -13.7], "range": [16.8, 13.9, 11.8], "range_without_RPBE": [1.6, 1.3, 1.1]}}}, "in_rev-vdW-DF2": {"apart": {"SiH(CH3)3*": "no bond to the slab", "H*": "H to 3 Ru"}, "along_the_path": {"before": {"eV_against_the_top_on_the_structures_mesh": -0.11, "parting_Si5–H6_Å": 1.56, "bonded": "H to 1 Ru"}, "top": {"eV_against_the_top_on_the_structures_mesh": 0.0, "parting_Si5–H6_Å": 1.66, "bonded": "Si to 1 Ru; H to 1 Ru"}, "after": {"eV_against_the_top_on_the_structures_mesh": -0.27, "parting_Si5–H6_Å": 2.63, "bonded": "Si to 1 Ru; H to 3 Ru"}}, "at_the_top": {"bonds_to_the_slab_Å": {"Si5–Ru(s)": [2.83], "H6–Ru(s)": [1.71]}, "own_bonds_Å": {"C1–Si5": 1.9, "Si5–H6": 1.66, "Si5–C7": 1.9, "Si5–C11": 1.88}, "bader_charge_e": -0.0, "bader_charges_e": {"C1": -0.71, "Si5": 2.56, "C7": -0.68, "C11": -0.72}, "work_function_eV": {"the_layer_alone": 3.84, "with_it": 3.87}, "wavenumbers_cm-1": "77i 66 76 116 133 167 178 186 220 235 265 297 428 594 651 670 700 726 751 806 828 836 1032 1226 1229 1240 1378 1390 1400 1407 1414 1428 1712 2907 2924 2929 2979 2996 2998 3010 3019 3027", "to_the_nearest_spectators_Å": ["H3–H(l) 2.01", "H13–H(l) 2.10", "H3–H(l) 2.36"], "structure_Å": "C1 0.00 0.00 3.55; H2 0.54 -0.56 4.34; H3 0.73 0.34 2.81; H4 -0.45 0.89 4.02; Si5 -1.36 -1.14 2.89; H6 -2.29 -0.63 1.62; C7 -2.80 -0.81 4.09; H8 -2.38 -0.82 5.11; H9 -3.59 -1.57 4.04; H10 -3.25 0.18 3.93; C11 -0.84 -2.92 3.18; H12 -0.56 -3.04 4.25; H13 0.03 -3.20 2.57; H14 -1.65 -3.64 2.96; Ru(s) -1.68 -1.04 0.08; H(l) 1.56 -1.37 2.15; H(l) 0.04 -5.30 2.57; H(l) 1.06 2.66 2.59"}}, "notes": ["On the clean face, the saddle's mode hardly changes the reacting Si–H distance, so it's mainly another motion, such as a turn, a slide or an approach to the slab.", "In RPBE the reactant lies above the free molecule at this structure, so barriers and rates from that state mean little there."], "doubts": ["The barrier to getting through the layer from the gas has no estimate here, and may be what limits this step.", "Some of these results are doubtful; see the notes after them."], "notes_on_the_results": {"doubts": ["In rev-vdW-DF2 1 of 6 starts of SiH(CH3)3* didn't stay as they were. The lowest of those became Si(CH3)3* + H*, 0.35 eV below the given state, which may be short-lived."]}, "run_times": ["a search for a fragment's layers with the learned potential PET-MAD (120 atoms): 2,572 s on 16 vCPUs (AMD EPYC).", "anneals by molecular dynamics, and relaxations with a learned potential, and not DFT (88 atoms): 100 s on one shared H100.", "relaxations with a learned potential, and not DFT (88 atoms): 2 s on one shared H100.", "rev-vdW-DF2 relaxation of a slab in our DFT code, 4 runs (88 atoms): 51 to 123 s each on 16 vCPUs (AMD EPYC).", "rev-vdW-DF2 single point on a slab in our DFT code, with a search for lower electronic states, 4 runs (88 to 102 atoms): 25 to 448 s each on 16 vCPUs (AMD EPYC).", "a search for a fragment's poses with the learned potential PET-MAD (78 atoms): 871 s on 16 vCPUs (Intel Xeon).", "a search for a step's saddles with the learned potential PET-MAD, 2 runs (78 to 102 atoms): 2,255 to 2,767 s each on 16 vCPUs (AMD EPYC).", "a search for a fragment's poses among spectators with the learned potential PET-MAD (102 atoms): 583 s on 16 vCPUs (Intel Xeon).", "rev-vdW-DF2 search for a saddle and its ends in our DFT code, with the learned potential PET-MAD choosing the steps (102 atoms): 1,668 s on 16 vCPUs (AMD EPYC).", "r²SCAN+rVV10 single point on a slab in our DFT code, with a search for lower electronic states, 2 runs (88 to 102 atoms): 154 to 271 s each on 16 vCPUs (AMD EPYC, Intel Xeon).", "optB88-vdW single point on a slab in our DFT code, with a search for lower electronic states, 2 runs (88 to 102 atoms): 70 to 133 s each on 16 vCPUs (AMD EPYC, Intel Xeon).", "RPBE single point on a slab in our DFT code, with a search for lower electronic states, 2 runs (88 to 102 atoms): 54 to 59 s each on 16 vCPUs (AMD EPYC).", "rev-vdW-DF2 force constants of an adsorbate by finite differences in our DFT code, 3 runs (102 atoms): 440 to 1,334 s each on 16 vCPUs (Intel Xeon)."]}